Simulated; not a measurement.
{"formula": "Y3Rh2", "space_group": "I4/mcm", "property": "Bader charges", "method": {"name": "r²SCAN, with Bader's analysis of the density", "program": "our DFT code", "known_error": "In our tests on over 100 crystals, our DFT code's and VASP's mean charges of an element differed by 0.01 e in the median, and by about 0.3 e at most, in perchlorates, where our DFT code's match a calculation with all the electrons."}, "notes": ["Sites are numbered by element in the order of the structure's list, and are given only where an element's atoms differ by 0.05 e or more.", "A Bader charge is not an oxidation state: in a salt it's usually smaller, and in an alloy it also counts how the atoms share the space.", "Our own script averages the atoms' charges, and gives any maximum of the density on a bond between two like atoms of a non-metal or metalloid to those atoms.", "Electrons between the atoms, as in an electride, count as an atom's unless the density has a maximum there."], "structure": {"cell": {"a": 11.244, "c": 25.226}, "sites": [["Y", "4b", 0, 0.5, 0.25], ["Y", "8g", 0, 0.5, 0.1127], ["Y", "8h", 0.1484, 0.6484, 0], ["Y", "32m", 0.0766, 0.203, 0.0712], ["Y", "32m", 0.0803, 0.21, 0.3068], ["Rh", "4a", 0, 0, 0.25], ["Rh", "4c", 0, 0, 0], ["Rh", "8f", 0, 0, 0.133], ["Rh", "8h", 0.4023, 0.9023, 0], ["Rh", "16l", 0.1536, 0.6536, 0.3113], ["Rh", "16l", 0.1781, 0.6781, 0.1066]], "relaxed_in": "r²SCAN", "starting_structure": "a calculated one from the Materials Project"}, "values": {"mean_charges_e": {"Y": 1.49, "Rh": -2.24}, "charges_of_unlike_sites_e": {"Y1": 1.43, "Y2": 1.55, "Y3": 1.41, "Y4": 1.5, "Y5": 1.49, "Rh1": -1.96, "Rh2": -2.68, "Rh3": -1.96, "Rh4": -2.19, "Rh5": -2.32, "Rh6": -2.27}, "mean_basin_volumes_Å3": {"Y": 16.8, "Rh": 31.8}}, "ground_state": {"method": "r²SCAN", "program": "our DFT code", "energy_above_hull_meV_per_atom": 10, "magnetic_order": "none"}, "run_times": {"this_property": ["Our DFT code, r²SCAN single point with Bader charges (70 atoms, 75 k-points): 90 s on 16 vCPUs (AMD EPYC)."]}}